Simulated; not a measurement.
{"formula": "Y3Au2Al7", "space_group": "Cmmm", "property": "orbital make-up of the electronic states", "method": {"name": "r²SCAN, with Löwdin's projections of the states", "program": "our DFT code", "known_error": "In our tests on 61 crystals, our DFT code and VASP agreed within 0.05 eV on a centre and 1 point on a share nine times in ten, but another choice of orbitals often changes a share by 10 to 60% of itself, and typically moves a centre by 0.1 eV, or by 0.3 for an early metal's d and 0.7 for a metal's p."}, "notes": ["Our DFT code projects the states on free atoms' orbitals, made orthogonal by Löwdin's method, and our own script averages over energy, so counts and shares are approximate.", "A shell's centre is the mean energy of the middle 80% of its filled states, over all its element's atoms, and its marks are the means around their 10% and 90% points. Its count includes its share of the bonds, so a formally empty shell has one too.", "Energies are from the Fermi level, and states are counted down to −12 eV, or −17 for Y 4d and Al 3p. A shell may have gaps between its marks, so its centre is a mean and needn't be a level. Weight in a distant band can pull a mark far out, and the centre too.", "Densities of states are of both spins, and are converged to about 5%, except beside narrow peaks and in dips. Those at the Fermi level are averaged over about 0.1 eV, so beside a steep edge they take in its tail.", "The rest of the states lies in shells that aren't named, such as most elements' outer s, or in no orbital, as between the atoms. Most metals' empty p shells aren't projected on, so their neighbours' counts and shares take in part of that weight.", "The d shell of Y is wide enough to take in part of the neighbours' states, so its weight in the filled states and at the Fermi level can be too high.", "These states are calculated without spin–orbit coupling, which would split Au 5d."], "values": {"filled_shells": {"Y 4d": {"electrons_per_atom": 2.2, "centre_eV": -2.19, "lower_mark_eV": -6.2, "upper_mark_eV": -0.3}, "Au 5d": {"electrons_per_atom": 9.5, "centre_eV": -6.04, "lower_mark_eV": -6.9, "upper_mark_eV": -4.7}, "Al 3p": {"electrons_per_atom": 2.3, "centre_eV": -3.06, "lower_mark_eV": -7.1, "upper_mark_eV": -0.7}}, "states_at_the_fermi_level_per_eV_per_atom": 0.44, "mean_states_per_eV_per_atom_in_ranges_from_the_fermi_level": {"−1.5 to 0 eV": 0.48, "−0.3 to 0 eV": 0.41, "0 to 0.3 eV": 0.41, "0 to 1.5 eV": 0.33}, "shares_at_the_fermi_level_percent": {"Y 4d": 49, "Al 3p": 36, "Au 5d": 4, "the rest": 11}, "states_at_the_fermi_level_per_eV_per_atom_of_its_element": {"Y 4d": 0.87, "Au 5d": 0.11, "Al 3p": 0.27}}, "structure": {"cell": {"a": 4.262, "b": 26.843, "c": 4.229}, "sites": [["Y", "2a", 0, 0, 0], ["Y", "4j", 0, 0.3164, 0.5], ["Au", "4i", 0, 0.1326, 0], ["Al", "2c", 0.5, 0, 0.5], ["Al", "4i", 0, 0.2248, 0], ["Al", "4i", 0, 0.4193, 0], ["Al", "4j", 0, 0.0806, 0.5]], "relaxed_in": "r²SCAN", "starting_structure": "a calculated one from the Alexandria database"}, "ground_state": {"method": "r²SCAN", "program": "our DFT code", "energy_above_hull_meV_per_atom": 52, "magnetic_order": "none"}, "notes_on_the_results": {"notes": ["Within 1.5 eV of the Fermi level the density of states, per eV and atom and averaged over about 0.1 eV, is highest (0.65) at −1.35 eV. It stays above half of that from −2.83 to +0.62 eV, which reaches beyond those 1.5 eV. Within 1.5 eV of the Fermi level it is lowest (0.22) at +1.20 eV.", "The remaining notes are on the crystal's structure and ground state.", "Another structure of this formula, one built by analogy with a form of Y₃Cu₂Al₇, in space group R-3m, lies 32 meV per atom below the crystal."]}, "run_times": {"this_property": ["Our DFT code, r²SCAN single point with density of states (12 atoms, 9×9×9 k-mesh, 16×16×16 k-mesh for the density of states): 93 s on 16 vCPUs (Intel Xeon)."]}}